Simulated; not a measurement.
{"formula": "Cs2LiScBr6", "space_group": "R-3m", "property": "refractive index and optical absorption", "method": {"name": "r²SCAN+rVV10 by independent particles, moved to HSE06's gap, without excitons, local fields, phonons or spin–orbit coupling", "program": "dft", "known_error": "In our tests on 54 crystals with direct gaps over 1.2 eV, it missed the refractive index measured below the gap by 3% on average, while Abbe numbers were about a quarter too high, and absorption near the edge was often only half the measured."}, "notes": ["The onsets rest on HSE06's gap, which is too narrow in such halides, and leave out excitons, which lower a real edge and so take back part of that error. In our tests on five, that gap lay from 1.5 eV under the measured edge of absorption to 0.3 above it.", "The remaining notes are on the crystal's structure and ground state.", "The gap of a halide in r²SCAN+rVV10 is typically 25 to 35% too narrow, by our tests."], "caution": "Some of these results are doubtful; see the notes after them.", "structure": {"cell": {"a": 7.585, "c": 37.823}, "sites": [["Cs", "6c", 0, 0, 0.1256], ["Cs", "6c", 0, 0, 0.2915], ["Li", "3a", 0, 0, 0], ["Li", "3b", 0, 0, 0.5], ["Sc", "6c", 0, 0, 0.4145], ["Br", "18h", 0.162, 0.838, 0.4564], ["Br", "18h", 0.1652, 0.8348, 0.625]], "relaxed_in": "r²SCAN+rVV10", "starting_structure": "a calculated one from the Alexandria database"}, "values": {"refractive_index_at_long_wavelengths": 1.84, "electronic_permittivity": 3.37, "refractive_index_at_589_nm": 1.88, "refractive_index_at_589_nm_by_polarisation": {"across c": 1.88, "along c": 1.89}, "birefringence_at_long_wavelengths": 0.005, "birefringence_at_589_nm": 0.006, "abbe_number": 26, "onset_of_direct_absorption_at_1_per_μm_eV": 4.61, "onset_above_band_gap_eV": 0.19, "onset_of_direct_absorption_at_10_per_μm_eV": 4.75, "direct_absorption_at_589_nm_per_μm": 0, "efficiency_of_an_ideal_solar_cell_0.5_μm_thick_by_direct_absorption_percent": 0.0}, "ground_state": {"method": "r²SCAN+rVV10", "program": "dft", "energy_above_hull_meV_per_atom": 0, "magnetic_order": "none"}, "notes_on_the_results": {"notes": ["Every transition is moved up by 0.97 eV, which makes the least direct gap 4.42 eV, as in HSE06. That is also its band gap.", "The transition across r²SCAN+rVV10's least direct gap, at Γ, is forbidden or nearly so: its Kane energy 2|p|²/m is under 0.01 eV. The first transition at that point whose mean Kane energy is 1 eV or more lies 0.32 eV higher.", "The polarisations' onsets lie close together: their spread, from where one reaches 1 per μm to where all do, is 0.01 eV.", "Up to 11 eV, the mean ε₂, smoothed by 0.1 eV, has peaks of 3.5 at 5.0 eV, 2.3 at 6.3 eV, 3.2 at 7.7 eV and 4.2 at 8.9 eV.", "Spin–orbit coupling, which is left out, narrows the band gap by 0.06 eV, and may move the onsets by as much."]}, "run_times": {"this_property": ["HSE06 single point with band energies (20 atoms, 16 k-points, bands at 2 k-points): 44 s on 16 vCPUs (Intel Xeon).", "r²SCAN+rVV10 single point with independent-particle optics (20 atoms, 32 k-points, 193 bands, k·p interpolation between the k-points): 1.8 min on 4 vCPUs (Intel Xeon).", "r²SCAN+rVV10 single point with independent-particle optics (20 atoms, 32 k-points, 1 k-point for the optics, 55 empty bands): 62 s on 4 vCPUs (Intel Xeon).", "Together these used 23 vCPU-minutes."]}}